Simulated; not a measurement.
{"material": "amorphous SiO₂/largely crystalline HfO₂ with an oxide layer of 50% Sc and 50% Y", "family": "dipole layers between amorphous silica and largely crystalline hafnia", "design": {"dopant": "Y", "codopant": "Sc", "share": 50}, "added_cations_1e14_per_cm2": {"Sc": 3.63, "Y": 3.63}, "method": "Learned potentials made this structure. NEP89 quenched the two films, and PET-MAD relaxed them, and then, with every mass set to 25 u, melted the middle of the stack at 5000 K, held it at 3200 K for 4.5 ps, cooled it to 1400 K in 9 ps and then to 100 K, and relaxed it. r²SCAN at 500 eV (PAW, Γ point, dipole correction) then relaxed it for up to 12 steps, towards 0.12 eV/Å. Atoms tagged 0 stayed where the potentials put them, and those tagged 2 moved as one body. The undoped stacks' and crystalline oxides' values were calculated beforehand in the DFT code, with the same PAW files. A threshold shift is the vacuum step of a blank, which is the same stack with a layer of HfO₂, less this stack's.", "check_against_measurements": "This method missed its check: for six elements, differences between mean shifts were 0.32 V off, where 0.25 was allowed and predicting no change gives 0.44. That supports a large change's direction, and not its size. The other quantities are unchecked. Measured with Sc alone, in other stacks: −0.05 V for a whole film of its oxide, with fixed charge taken out (Adachi et al., ECS Transactions 11(4), 157, 2007). Measured with Y alone, in other stacks: −0.14 V for 0.1 nm of its oxide, and −0.22 V for 0.7 nm (Zheng et al., IEEE Transactions on Electron Devices, 2022).", "limits": "There is no silicon channel, gate metal or fixed charge, and the layer was put at the interface by hand. The potentials have no explicit long-range electrostatics. PET-MAD's energies favour large dipoles more than r²SCAN's do, so it probably exaggerates differences between layers. The slab's free faces can set its gap. The melt's height is fixed by an assumed volume for each oxide, which the added thickness mostly repeats.", "note": "This is one small glass. Its step scatters from glass to glass by 0.6 to 1.2 V, depending on the layer, so only the mean of many is a prediction. A state's shares are as the DFT code divides it among the atoms, and another division would give other shares.", "zero_of_the_shifts": "The blank only adds HfO₂ to HfO₂, which should shift nothing, yet its vacuum step lies 0.26 ± 0.05 V from that of the stack with no layer, for an unknown cause. So the zero of these shifts is unsure by about that much, and those from the blank were mostly more negative than the measured ones.", "threshold_shift_of_all_cells_V": {"mean": -0.287, "standard_error": 0.081, "cells": 128, "mean_from_the_stack_with_no_layer": -0.023}, "r2SCAN": {"vacuum_step_hafnia_less_silica_eV": -2.064, "slab_gap_eV": 3.826, "highest_filled_state_shares": {"O": 0.95, "Si": 0.03, "Hf": 0.0, "Sc": 0.01, "Y": 0.01}, "lowest_empty_state_shares": {"O": 0.44, "Si": 0.0, "Hf": 0.56, "Sc": 0.0, "Y": 0.0}, "threshold_shift_V": 1.33, "largest_force_left_eV_per_angstrom": 0.06, "dopants": {"Sc": {"effective_coordination_number": 4.51, "oxygen_bond_angstrom": 2.063, "share_of_its_oxygens_on_Si": 0.58, "share_of_its_oxygens_on_Hf": 0.42}, "Y": {"effective_coordination_number": 6.13, "oxygen_bond_angstrom": 2.31, "share_of_its_oxygens_on_Si": 0.52, "share_of_its_oxygens_on_Hf": 0.57}}, "Si_O_Si_bridges": 39, "oxygens_on_one_Si": 18, "O_O_bonds": 0}, "structure_from_the_learned_potentials": {"cell_angstrom": [10.5, 10.5, 29.0], "elements": "O O Si O O O O O O O Si O O O Si Si O O Si Si O O Si Si O O Si O Si Si O Si Si Si Si Si O Si Si O Si O Si O O O O O Si O O O O O O Si O O O O O O O Si O O Si O O O O O O Hf Hf Hf O O O Hf O O O O O Hf O O O Hf Hf Hf O O O Hf O O O O O Hf O O O O O O O Hf O O O O Hf O Hf O O Hf Hf O O O Hf O O O O O Hf O Hf Hf Hf Hf O Hf O O O Hf O Hf Sc O O O Sc Y Y O O Sc O Y Y O O O O O Sc O", "tags": "10100010110100101111011010000011100011111111101011110000100000100001011122112221211122111112122221211212212122121111121221112222222111121112222111111111111111111111", "positions_angstrom": [[8.615, 8.687, 10.203], [10.096, 2.97, 6.221], [2.233, 4.843, 13.938], [10.276, 7.886, 8.344], [8.275, 9.634, 7.701], [0.673, 5.413, 7.462], [7.916, 4.673, 10.979], [6.567, 9.819, 5.556], [1.244, 6.147, 9.878], [2.449, 9.979, 12.465], [7.968, 6.648, 6.57], [3.41, 6.505, 11.295], [10.433, 0.871, 7.765], [6.603, 4.826, 8.562], [5.972, 8.221, 13.454], [10.237, 1.318, 6.21], [3.666, 1.107, 14.974], [9.206, 0.038, 17.237], [9.33, 1.643, 16.962], [2.239, 5.434, 10.96], [8.426, 7.992, 5.714], [3.917, 1.658, 11.234], [4.357, 2.598, 14.578], [3.906, 7.888, 8.12], [1.628, 5.221, 12.473], [9.047, 0.356, 5.586], [1.273, 0.52, 8.596], [5.052, 3.951, 6.74], [8.095, 9.594, 6.088], [8.754, 8.41, 8.652], [5.467, 3.809, 10.732], [4.688, 7.376, 10.874], [4.126, 2.967, 10.326], [2.573, 0.771, 6.056], [4.541, 2.48, 7.191], [5.128, 10.182, 6.221], [4.952, 8.373, 12.143], [1.086, 9.965, 11.556], [9.052, 1.206, 11.579], [10.368, 7.313, 14.939], [6.513, 4.93, 10.205], [8.72, 8.084, 17.346], [9.029, 4.07, 12.018], [2.896, 4.06, 10.412], [8.6, 2.509, 12.502], [2.347, 10.496, 7.492], [8.76, 2.321, 15.627], [4.578, 6.407, 7.971], [10.341, 2.754, 9.75], [10.365, 3.691, 11.097], [5.95, 6.418, 10.587], [9.181, 1.628, 10.044], [7.896, 7.128, 8.139], [5.435, 1.147, 6.903], [3.135, 2.264, 6.395], [9.962, 4.317, 7.183], [7.912, 0.165, 11.985], [4.354, 2.448, 8.797], [2.32, 7.533, 7.881], [6.473, 6.124, 6.213], [8.878, 5.3, 6.46], [1.109, 0.936, 5.376], [4.256, 8.346, 9.638], [0.96, 6.769, 8.356], [9.624, 3.639, 8.63], [4.681, 8.892, 7.106], [5.628, 5.337, 7.363], [1.272, 2.03, 9.372], [3.78, 10.468, 5.297], [0.042, 0.662, 11.996], [8.632, 9.742, 14.324], [1.283, 10.021, 9.906], [5.742, 5.724, 21.693], [6.997, 2.222, 23.274], [7.193, 6.71, 17.727], [7.437, 1.948, 19.822], [8.465, 5.726, 21.879], [5.743, 2.223, 21.692], [5.705, 0.473, 23.649], [4.206, 6.961, 16.087], [5.703, 7.479, 23.648], [9.551, 3.764, 20.136], [2.992, 2.554, 17.324], [1.308, 3.99, 19.035], [0.45, 3.975, 23.64], [9.581, 7.474, 22.167], [7.08, 8.149, 19.358], [7.73, 5.415, 16.221], [0.406, 2.019, 17.296], [3.914, 2.046, 19.051], [9.657, 9.027, 15.747], [6.999, 9.221, 23.274], [2.889, 5.574, 17.216], [3.217, 2.225, 21.888], [5.745, 9.219, 21.69], [9.58, 3.974, 22.166], [0.451, 0.474, 23.641], [9.967, 7.765, 19.949], [8.467, 9.223, 21.88], [8.531, 2.392, 18.19], [5.755, 9.79, 13.982], [4.329, 7.477, 22.178], [8.262, 5.691, 18.947], [8.146, 7.472, 23.697], [2.892, 3.974, 23.7], [4.534, 0.425, 20.167], [5.704, 3.977, 23.649], [3.979, 3.977, 19.963], [8.144, 3.974, 23.692], [1.742, 9.223, 23.274], [5.223, 6.032, 17.885], [0.45, 7.474, 23.641], [5.468, 7.213, 14.614], [1.056, 4.429, 15.017], [3.589, 5.755, 19.137], [5.962, 2.65, 18.761], [0.409, 2.212, 19.544], [0.493, 5.718, 21.684], [5.608, 8.469, 17.2], [1.743, 5.722, 23.273], [6.998, 5.724, 23.274], [3.955, 7.778, 19.861], [7.08, 0.104, 19.323], [3.203, 3.545, 13.859], [9.58, 0.475, 22.168], [3.215, 9.227, 21.888], [2.891, 0.475, 23.703], [3.215, 5.726, 21.887], [0.49, 2.222, 21.686], [8.146, 0.473, 23.695], [4.331, 0.475, 22.179], [1.23, 9.357, 18.328], [8.722, 9.266, 19.028], [1.57, 8.454, 19.918], [5.356, 9.302, 19.178], [4.331, 3.977, 22.177], [5.424, 2.019, 13.469], [1.61, 4.03, 16.987], [10.4, 5.178, 17.255], [0.492, 9.22, 21.686], [8.463, 2.224, 21.88], [1.744, 2.224, 23.272], [2.889, 7.474, 23.701], [10.224, 5.529, 19.23], [8.769, 8.802, 12.16], [3.3, 8.681, 15.787], [4.229, 0.14, 17.804], [9.527, 0.617, 20.028], [5.142, 10.185, 16.016], [1.767, 8.246, 14.038], [6.807, 3.307, 16.742], [2.887, 6.243, 14.532], [0.898, 9.853, 15.343], [9.575, 5.461, 15.223], [2.077, 1.25, 19.485], [7.425, 1.081, 14.108], [2.165, 0.319, 16.867], [7.382, 7.723, 12.94], [6.45, 1.11, 16.081], [9.219, 4.913, 13.344], [1.685, 6.574, 19.375], [5.05, 3.571, 15.639], [4.242, 0.452, 12.705], [0.378, 8.616, 12.166]]}, "structure_after_r2SCAN": {"cell_angstrom": [10.5, 10.5, 29.0], "elements": "O O Si O O O O O O O Si O O O Si Si O O Si Si O O Si Si O O Si O Si Si O Si Si Si Si Si O Si Si O Si O Si O O O O O Si O O O O O O Si O O O O O O O Si O O Si O O O O O O Hf Hf Hf O O O Hf O O O O O Hf O O O Hf Hf Hf O O O Hf O O O O O Hf O O O O O O O Hf O O O O Hf O Hf O O Hf Hf O O O Hf O O O O O Hf O Hf Hf Hf Hf O Hf O O O Hf O Hf Sc O O O Sc Y Y O O Sc O Y Y O O O O O Sc O", "tags": "10100010110100101111011010000011100011111111101011110000100000100001011122112221211122111112122221211212212122121111121221112222222111121112222111111111111111111111", "positions_angstrom": [[8.616, 8.716, 10.192], [10.096, 2.97, 6.221], [2.182, 4.874, 13.813], [10.276, 7.886, 8.344], [8.275, 9.634, 7.701], [0.673, 5.413, 7.462], [7.895, 4.636, 10.919], [6.567, 9.819, 5.556], [1.2, 6.158, 9.865], [2.365, 9.989, 12.408], [7.968, 6.648, 6.57], [3.4, 6.484, 11.236], [10.433, 0.871, 7.765], [6.603, 4.826, 8.562], [5.946, 8.235, 13.398], [10.237, 1.318, 6.21], [3.588, 1.154, 14.81], [9.113, 0.141, 17.033], [9.224, 1.74, 16.748], [2.211, 5.443, 10.901], [8.426, 7.992, 5.714], [3.82, 1.671, 11.185], [4.281, 2.646, 14.411], [3.906, 7.888, 8.12], [1.542, 5.283, 12.385], [9.047, 0.356, 5.586], [1.273, 0.52, 8.596], [5.052, 3.951, 6.74], [8.095, 9.594, 6.088], [8.754, 8.41, 8.652], [5.412, 3.829, 10.733], [4.676, 7.363, 10.844], [4.082, 2.986, 10.3], [2.573, 0.771, 6.056], [4.541, 2.48, 7.191], [5.128, 10.182, 6.221], [4.896, 8.357, 12.121], [1.016, 9.907, 11.486], [8.917, 1.153, 11.461], [10.289, 7.361, 14.813], [6.48, 4.923, 10.192], [8.594, 8.185, 17.171], [8.994, 4.021, 11.948], [2.843, 4.065, 10.352], [8.534, 2.469, 12.402], [2.347, 10.496, 7.492], [8.654, 2.424, 15.42], [4.578, 6.407, 7.971], [10.324, 2.72, 9.724], [10.352, 3.632, 11.083], [5.952, 6.421, 10.586], [9.138, 1.609, 9.956], [7.896, 7.128, 8.139], [5.435, 1.147, 6.903], [3.135, 2.264, 6.395], [9.962, 4.317, 7.183], [7.734, 0.164, 11.859], [4.354, 2.448, 8.797], [2.32, 7.533, 7.881], [6.473, 6.124, 6.213], [8.878, 5.3, 6.46], [1.109, 0.936, 5.376], [4.262, 8.357, 9.629], [0.96, 6.769, 8.356], [9.624, 3.639, 8.63], [4.681, 8.892, 7.106], [5.628, 5.337, 7.363], [1.267, 2.007, 9.388], [3.78, 10.468, 5.297], [-0.145, 0.497, 11.917], [8.605, 9.81, 14.18], [1.264, 9.985, 9.864], [5.594, 5.818, 21.467], [6.849, 2.316, 23.048], [7.088, 6.8, 17.54], [7.325, 2.066, 19.598], [8.317, 5.82, 21.653], [5.594, 2.317, 21.466], [5.557, 0.567, 23.423], [4.114, 7.019, 15.958], [5.555, 7.573, 23.422], [9.39, 3.845, 19.916], [2.881, 2.633, 17.12], [1.182, 4.079, 18.883], [0.302, 4.069, 23.415], [9.433, 7.569, 21.941], [6.973, 8.25, 19.192], [7.637, 5.493, 16.066], [0.295, 2.123, 17.095], [3.816, 2.126, 18.826], [9.612, 9.091, 15.605], [6.851, 9.315, 23.048], [2.79, 5.645, 17.076], [3.069, 2.319, 21.662], [5.597, 9.314, 21.465], [9.431, 4.068, 21.94], [0.303, 0.568, 23.415], [9.84, 7.853, 19.741], [8.319, 9.318, 21.654], [8.417, 2.474, 17.974], [5.714, 9.807, 13.901], [4.181, 7.571, 21.953], [8.15, 5.803, 18.771], [7.998, 7.567, 23.471], [2.743, 4.069, 23.475], [4.4, 0.521, 19.961], [5.555, 4.071, 23.423], [3.857, 4.053, 19.762], [7.996, 4.069, 23.467], [1.594, 9.317, 23.048], [5.125, 6.111, 17.745], [0.301, 7.568, 23.415], [5.457, 7.228, 14.566], [1.006, 4.469, 14.884], [3.488, 5.848, 18.978], [5.848, 2.754, 18.542], [0.288, 2.297, 19.329], [0.345, 5.813, 21.459], [5.508, 8.557, 17.067], [1.595, 5.816, 23.047], [6.85, 5.819, 23.048], [3.834, 7.873, 19.676], [6.952, 0.219, 19.115], [3.139, 3.579, 13.663], [9.432, 0.569, 21.942], [3.066, 9.321, 21.662], [2.742, 0.569, 23.477], [3.067, 5.82, 21.661], [0.342, 2.316, 21.46], [7.998, 0.567, 23.47], [4.183, 0.569, 21.954], [1.082, 9.435, 18.112], [8.589, 9.367, 18.838], [1.438, 8.546, 19.7], [5.252, 9.395, 19.004], [4.183, 4.071, 21.951], [5.363, 2.042, 13.341], [1.515, 4.109, 16.839], [10.291, 5.249, 17.087], [0.344, 9.314, 21.46], [8.315, 2.318, 21.654], [1.596, 2.318, 23.047], [2.741, 7.569, 23.476], [10.106, 5.626, 19.041], [8.758, 8.848, 12.132], [3.235, 8.738, 15.62], [4.113, 0.236, 17.622], [9.395, 0.709, 19.818], [5.053, 10.257, 15.87], [1.702, 8.244, 13.914], [6.712, 3.402, 16.53], [2.854, 6.259, 14.411], [0.842, 9.896, 15.166], [9.485, 5.514, 15.094], [1.953, 1.339, 19.251], [7.34, 1.117, 13.964], [2.07, 0.409, 16.656], [7.365, 7.754, 12.898], [6.36, 1.185, 15.936], [9.163, 4.885, 13.258], [1.567, 6.671, 19.166], [4.936, 3.646, 15.471], [4.174, 0.443, 12.607], [0.368, 8.525, 12.069]]}, "run_times": ["melt and quench of 2 cells with the learned potential PET-MAD, 64 runs (164 atoms): 2,066 to 5,312 s each on 4 vCPUs (AMD EPYC, Intel Xeon).", "r²SCAN relaxation, 128 runs (164 atoms): 88 to 698 s each on 16 vCPUs (AMD EPYC, Intel Xeon).", "HSE06 single point, 4 runs (164 atoms): 453 to 908 s each on 16 vCPUs (AMD EPYC, Intel Xeon)."]}